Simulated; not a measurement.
{"formula": "MnFeSi2", "space_group": "P2_1", "property": "surface energy and work function", "of": {"face": "(0 0 1)", "terminations": ["Fe, with Si at 0.08 Å beneath it as cut", "MnSi, with MnSi at 0.95 Å beneath it as cut"]}, "method": {"name": "r²SCAN on a slab", "program": "dft", "known_error": "In our r²SCAN tests on four faces of Fe and Ni, work functions were 0.25 to 1.0 eV too low, and Fe's mean surface energy matched measurement; other magnets' are untested."}, "notes": ["Those differ slightly, which adds to the error of any difference between the runs, and can by itself fail a check.", "The slab was started in the crystal's magnetic order, and no other was tried at the face.", "The surface stress is rough: in our test on one face of a metal, it went from 0.8 to 1.9 N/m with the mesh and the thickness.", "The moments are sizes, for each element's outermost atoms, however deep those lie. Each is within a sphere whose radius is about 0.4 of its atom's shortest bond, so a change in that bond at the face changes the value by that alone.", "The slab's two sides differ, so its energy and stress are their means, and any pair of numbers is in the order of the terminations.", "The slab is bare and stoichiometric. A learned potential (PET-OMat) chose its cut and starting positions, from which r²SCAN relaxed it, with its middle held. A reconstruction may have been missed, and no other thickness was tried.", "The remaining notes are on the crystal's structure and ground state.", "r²SCAN puts the magnetic metals Cr, Fe and Co too low in energy beside many of their compounds, so one that has been made can seem unstable, most of all where that element is among its competing phases.", "r²SCAN can give a metal moments that are too large, or that the real one lacks, and can choose the wrong order."], "structure": {"cell": {"a": 4.485, "b": 4.501, "c": 4.499, "beta": 90.56}, "sites": [["Mn", "2a", 0.1371, 0, 0.1098], ["Fe", "2a", 0.3591, 0.7223, 0.6131], ["Si", "2a", 0.1586, 0.2074, 0.5942], ["Si", "2a", 0.3466, 0.5142, 0.1008]], "relaxed_in": "r²SCAN", "starting_structure": "a calculated one from the Materials Project", "slab": {"atoms": 24, "thickness_A": 13.5, "surface_cell": {"a": 4.5, "b": 4.49, "gamma": 90.0}}}, "values": {"mean_surface_energy_J_per_m2": 1.89, "work_function_eV": [4.5, 4.32], "mean_tensile_surface_stress_averaged_over_directions_N_per_m": 1.3, "outer_atoms_move_out_from_slab_middle_A": [{"Fe": -0.07}, {"Si": 0.03, "Mn": 0.03}], "moment_within_spheres_of_topmost_atoms_μB": [{"Fe": 2.53, "Mn": 2.24}, {"Fe": 1.57, "Mn": 3.24}], "their_moment_within_spheres_in_the_crystal_μB": [{"Fe": 1.48, "Mn": 1.99}, {"Fe": 1.48, "Mn": 1.99}]}, "ground_state": {"method": "r²SCAN", "program": "dft", "energy_above_hull_meV_per_atom": 37, "magnetic_order": "ferromagnetic"}, "notes_on_the_results": {"notes": ["The cut breaks 19.8 Mn–Fe (2.75 to 2.76 Å), 14.9 Fe–Si (2.26 to 2.49 Å) and 14.9 Mn–Si (2.30 to 2.50 Å) bonds per nm², for the two new faces together."]}, "run_times": {"this_property": ["The learned potential PET-OMat, first guess at the structure, which DFT may not use (8 atoms): 9 s on 4 vCPUs (Intel Xeon).", "The learned potential PET-OMat, screening and relaxations of candidate slabs, 3 runs (at most 96 atoms): from 35 s (1 face) to 2.7 min (14 faces) on 16 vCPUs, summing to 3.9 min.", "r²SCAN relaxation in a fixed cell (24 atoms, 72 k-points, spin-polarised, cell with vacuum, 5 steps): 1.9 min on 16 vCPUs (AMD EPYC).", "r²SCAN single point (24 atoms, 156 k-points, spin-polarised, cell with vacuum): 9.8 min on 4 vCPUs (Intel Xeon Platinum 8488C).", "r²SCAN single point, 3 runs (8 atoms, spin-polarised): from 5.0 min to 7.6 min (both of those: 2,340 k-points) on 4 vCPUs (Intel Xeon), summing to 19 min.", "r²SCAN relaxation in a fixed cell, 3 runs (24 atoms, spin-polarised, cell with vacuum): from 2.6 min (72 k-points, 7 steps) to 4.0 min (72 k-points, 6 steps) on 16 vCPUs (Intel Xeon), summing to 9.9 min.", "r²SCAN single point, 3 runs (24 atoms, spin-polarised, cell with vacuum): from 1.8 min to 3.5 min (both of those: 156 k-points) on 16 vCPUs (Intel Xeon), summing to 8.5 min.", "Together these used 8.4 vCPU-hours.", "These runs were for 4 cuts of its faces together."]}}